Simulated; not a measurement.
{"formula": "Sr2CeYCu2RuO10", "space_group": "I4mm", "property": "magnetic ground state among collinear orders", "method": {"name": "r²SCAN+U (U = 3 eV on Cu)", "program": "dft", "known_error": "It can choose the wrong order, or give one to a crystal that really has none, and on three antiferromagnets of divalent Cu in our tests, r²SCAN with a U made the strongest coupling 1.3 to 1.9 times the measured one."}, "notes": ["The moments are spins alone, and a site's is that within a sphere whose radius is about 0.4 of its atom's shortest bond. That holds only a third to three quarters of a 4d or 5d ion's spin.", "A label such as Cu1 counts that element's sites, in the structure's order.", "Where Cu is beyond divalent, the gap and the moments can be false: r²SCAN with a U gave both to LaCuO₃, whose films are paramagnetic metals (Wang et al., arXiv:2504.07369, 2025)."], "caution": "Some of these results are doubtful; see the notes after them.", "structure": {"cell": {"a": 3.845, "c": 28.439}, "sites": [["Sr", "2a", 0, 0, 0], ["Sr", "2a", 0, 0, 0.158], ["Ce", "2a", 0, 0, 0.2883], ["Y", "2a", 0, 0, 0.8776], ["Cu", "2a", 0, 0, 0.4352], ["Cu", "2a", 0, 0, 0.7259], ["Ru", "2a", 0, 0, 0.5814], ["O", "2a", 0, 0, 0.514], ["O", "2a", 0, 0, 0.6501], ["O", "4b", 0, 0.5, 0.0825], ["O", "4b", 0, 0.5, 0.233], ["O", "4b", 0, 0.5, 0.3311], ["O", "4b", 0, 0.5, 0.4306]], "relaxed_in": "r²SCAN+U (U = 3 eV on Cu)", "starting_structure": "a calculated one from the Materials Project"}, "values": {"magnetic_order": "antiferromagnetic", "kind_of_order_is_decided_in_this_method": true, "net_moment_μB_per_formula_unit": 0.0, "site_moments_μB": {"Cu1": [0.59, -0.59], "Cu2": [0.6, -0.6], "Ru": [1.39, -1.39], "O1": [0.18, -0.18], "O2": [0.13, -0.13]}, "list_of_orders": [{"order": "spins opposed in all of the Cu1–Cu1 pairs at 3.86 Å, all of the Cu2–Cu2 pairs at 3.86 Å, all of the Ru–Ru pairs at 3.86 Å, none of the Cu2–Ru pairs at 4.06 Å and none of the Cu1–Ru pairs at 4.08 Å", "energy_meV_per_magnetic_atom": -109}, {"order": "spins opposed in all of the Cu1–Cu1 pairs at 3.86 Å, all of the Cu2–Cu2 pairs at 3.86 Å, all of the Ru–Ru pairs at 3.86 Å, none of the Cu2–Ru pairs at 4.06 Å and all of the Cu1–Ru pairs at 4.08 Å", "energy_meV_per_magnetic_atom": -109}, {"order": "the ground state's order (spins opposed in all of the Cu1–Cu1 pairs at 3.86 Å, all of the Cu2–Cu2 pairs at 3.86 Å, all of the Ru–Ru pairs at 3.86 Å, all of the Cu2–Ru pairs at 4.06 Å and none of the Cu1–Ru pairs at 4.08 Å)", "energy_meV_per_magnetic_atom": -108}, {"order": "spins opposed in all of the Cu1–Cu1 pairs at 3.86 Å, all of the Cu2–Cu2 pairs at 3.86 Å, all of the Ru–Ru pairs at 3.86 Å, all of the Cu2–Ru pairs at 4.06 Å and all of the Cu1–Ru pairs at 4.08 Å", "energy_meV_per_magnetic_atom": -108}, {"order": "parallel spins", "energy_meV_per_magnetic_atom": 0}, {"order": "Cu opposed to Ru (spins opposed in none of the Cu1–Cu1 pairs at 3.86 Å, none of the Cu2–Cu2 pairs at 3.86 Å, none of the Ru–Ru pairs at 3.86 Å, all of the Cu2–Ru pairs at 4.06 Å and all of the Cu1–Ru pairs at 4.08 Å)", "energy_meV_per_magnetic_atom": 0.1}]}, "ground_state": {"method": "r²SCAN+U", "program": "dft", "energy_above_hull_meV_per_atom": 37}, "notes_on_the_results": {"notes": ["By their coarse meshes of k-points, the list's energies can be several meV off.", "Spins are opposed in all of the Cu1–Cu1 pairs at 3.84 Å and in all of the Cu2–Cu2 pairs at 3.84 Å. The pairs that O bridges at over 140° are Cu–O–Cu at 3.84 Å (168 to 172°), all opposed; Ru–O–Ru at 3.84 Å (178°), all opposed; and Cu–O–Ru at 4.11 Å (180°) and 4.16 Å (180°), half opposed.", "This is the lowest state found from 17 collinear starts. The list's distances and energies, per Cu or Ru atom, are from rougher runs with fewer k-points, on the structure relaxed from parallel spins. With the two compared states relaxed and with the full k-points, this state lies 130 meV per Cu or Ru atom below parallel spins. The order that is lowest in the list has no final run to set against this one, so the pattern of the opposed spins is in doubt. The list leaves out further states, from −39 up.", "The electrons with a U may settle in several states, and this is the lowest that a search found in this cell.", "The crystal has moments on Ru, which has no U, and in our tests on such compounds so narrow a gap in r²SCAN+U was typically a seventh of HSE06's.", "The ground state leaves out spin–orbit coupling, which is strong on Ru, and can change or remove the moments, and with them the order and any gap."]}}